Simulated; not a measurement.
{"formula": "V2W6Al", "space_group": "C2/m", "property": "electric field gradients and quadrupole couplings", "method": {"name": "r²SCAN", "program": "dft", "known_error": "In our tests on 74 crystals, 83 quadrupole couplings of various elements lay typically 10% from the measured ones, and within 25% four times in five, though small ones can be far off."}, "notes": ["The gradients are for atoms at rest. Vzz is the tensor's principal value of largest size. A coupling is the size of eQVzz/h, for the isotope's tabulated quadrupole moment Q (Stone, IAEA, INDC(NDS)-0833, 2021). A site's number counts its element's sites in the structure's order.", "Spin–orbit coupling is left out, which can move the gradients at and beside W. In our tests it moved some heavy elements' by next to nothing, and Bi's in Bi₂Se₃ by over half.", "We haven't compared a gradient at W1, W2 and W3 with measurement, so the known error doesn't cover it."], "caution": "Some of these results are doubtful; see the notes after them.", "values": {"sites": {"V": {"Vzz_1e21_V_per_m2": -2.78, "asymmetry": 0.56, "isotope": "51V", "quadrupole_coupling_size_MHz": 3.5, "highest_NQR_line_MHz": 0.725}, "W1": {"Vzz_1e21_V_per_m2": 9.11, "asymmetry": 0.15}, "W2": {"Vzz_1e21_V_per_m2": -5.27, "asymmetry": 0.82}, "W3": {"Vzz_1e21_V_per_m2": 12.3, "asymmetry": 0.77}, "Al": {"Vzz_1e21_V_per_m2": 0.58, "asymmetry": 0.69, "Vzz_axis": "at 59° to its shortest bond (to W)", "isotope": "27Al", "quadrupole_coupling_size_MHz": 2.05, "highest_NQR_line_MHz": 0.57}}}, "structure": {"cell": {"a": 12.951, "b": 4.414, "c": 5.142, "beta": 111.2}, "sites": [["V", "4i", 0.1104, 0, 0.5721], ["W", "4i", 0.2221, 0, 0.1129], ["W", "4i", 0.3348, 0, 0.6681], ["W", "4i", 0.4439, 0, 0.2274], ["Al", "2a", 0, 0, 0]], "relaxed_in": "r²SCAN", "starting_structure": "a calculated one from the Alexandria database"}, "ground_state": {"method": "r²SCAN", "program": "dft", "energy_above_hull_meV_per_atom": 89, "magnetic_order": "none"}, "notes_on_the_results": {"notes": ["By Löwdin's projections, Al's p orbital along the axis of Vzz holds 0.91 electrons, and the two across it 0.91 each on average. These counts move charge from anions to cations, so they compare only between sites with like neighbours, and to about 0.03 electron. In our tests an imbalance of under 0.2 electron followed the gradient poorly.", "At V, W1, W2 and W3, a coarser mesh of k-points may change the gradient by up to a quarter, or by 0.04 × 10²¹ V/m² where it is small.", "Where the asymmetry is near 1, Vzz's sign and axis say little."]}, "run_times": {"this_property": ["r²SCAN single point with electric field gradients, 2 runs (9 atoms): 11 s (1,625 k-points) and 20 s (3,087 k-points) on 16 vCPUs (AMD EPYC).", "r²SCAN single point (9 atoms, 768 k-points): 10 s on 16 vCPUs (AMD EPYC).", "Together these used 11 vCPU-minutes."]}}